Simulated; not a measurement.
{"formula": "ZrAg2", "space_group": "I4/mmm", "property": "orbital make-up of the electronic states", "method": {"name": "r²SCAN, with Löwdin's projections of the states", "program": "our DFT code", "known_error": "In our tests on 61 crystals, our DFT code and VASP agreed within 0.05 eV on a centre and 1 point on a share nine times in ten, but another choice of orbitals often changes a share by 10 to 60% of itself, and typically moves a centre by 0.1 eV, or by 0.3 for an early metal's d and 0.7 for a metal's p."}, "notes": ["Our DFT code projects the states on free atoms' orbitals, made orthogonal by Löwdin's method, and our own script averages over energy, so counts and shares are approximate.", "A shell's centre is the mean energy of the middle 80% of its filled states, over all its element's atoms, and its marks are the means around their 10% and 90% points. Its count includes its share of the bonds, so a formally empty shell has one too.", "Energies are from the Fermi level, and states are counted down to −12 eV, or −17 for Zr 4d. A shell may have gaps between its marks, so its centre is a mean and needn't be a level. Weight in a distant band can pull a mark far out, and the centre too.", "Densities of states are of both spins, and are converged to about 5%, except beside narrow peaks and in dips. Those at the Fermi level are averaged over about 0.1 eV, so beside a steep edge they take in its tail.", "The rest of the states lies in shells that aren't named, such as most elements' outer s, or in no orbital, as between the atoms. Most metals' empty p shells aren't projected on, so their neighbours' counts and shares take in part of that weight.", "The remaining notes are on the crystal's structure and ground state.", "A real form can lie above another if it is made at high pressure or temperature. DFT can also misrank two forms, as r²SCAN puts rutile above anatase, and hcp Co above bcc.", "r²SCAN can give a metal moments that are too large, or that the real one lacks, and can choose the wrong order."], "caution": "The crystal's structure or ground state is in some doubt; see the notes after the results.", "values": {"filled_shells": {"Zr 4d": {"electrons_per_atom": 3.2, "centre_eV": -2.25, "lower_mark_eV": -6.1, "upper_mark_eV": -0.5}, "Ag 4d": {"electrons_per_atom": 9.7, "centre_eV": -5.6, "lower_mark_eV": -6.5, "upper_mark_eV": -4.6}}, "states_at_the_fermi_level_per_eV_per_atom": 0.29, "mean_states_per_eV_per_atom_in_ranges_from_the_fermi_level": {"−1.5 to 0 eV": 0.46, "−0.3 to 0 eV": 0.3, "0 to 0.3 eV": 0.38, "0 to 1.5 eV": 0.9}, "shares_at_the_fermi_level_percent": {"Zr 4d": 74, "Ag 4d": 7, "the rest": 19}, "states_at_the_fermi_level_per_eV_per_atom_of_its_element": {"Zr 4d": 0.63, "Ag 4d": 0.03}}, "structure": {"cell": {"a": 3.537, "c": 9.062}, "sites": [["Zr", "2a", 0, 0, 0], ["Ag", "4e", 0, 0, 0.3276]], "relaxed_in": "r²SCAN", "starting_structure": "a calculated one from the Materials Project"}, "ground_state": {"method": "r²SCAN", "program": "our DFT code", "energy_above_hull_meV_per_atom": 37, "magnetic_order": "antiferromagnetic"}, "notes_on_the_results": {"notes": ["Within 1.5 eV of the Fermi level the density of states, per eV and atom and averaged over about 0.1 eV, is highest (1.59) at +0.95 eV. Within 1.5 eV of the Fermi level it is lowest (0.28) at −0.30 eV.", "The remaining notes are on the crystal's structure and ground state.", "Another structure of this formula, one from Alexandria in space group P6/mmm, lies 17 meV per atom below the crystal."]}, "run_times": {"this_property": ["Our DFT code, r²SCAN single point with density of states (6 atoms, 400 k-points, 2,888-point k-mesh for the density of states, spin-polarised): 23 s on 16 vCPUs (AMD EPYC)."]}}